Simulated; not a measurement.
{"formula": "Ce2YbPdPt2Sn3", "space_group": "Amm2", "property": "plasma frequency and Fermi velocity", "method": {"name": "r²SCAN", "program": "The DFT code and BoltzTraP2 26.3.1", "known_error": "In our tests on 28 metals, its plasma frequencies missed the measured ones by 13% in the median and were mostly too high, most of all in the magnets Fe and FeSn, at 1.7 and 2.6 times the measured."}, "notes": ["BoltzTraP2 interpolated the bands from 2857 irreducible k-points. The sums over the Fermi surface are at 300 K, without spin–orbit coupling. The plasma frequency is Drude's, unscreened. All electrons are taken to have one mean free path λ, which isn't calculated. Correlations that make electrons heavier are left out.", "These are the figures of the magnetic order that is given, and can change much with that order.", "Where Ce's 4f states lie at the Fermi level, their correlation can make the real velocity and plasma frequency far lower.", "The remaining notes are on the crystal's structure and ground state.", "r²SCAN leaves the 4f electron of trivalent Ce at the Fermi level, which can make an insulator a metal. A partly filled 4f shell has several states in r²SCAN, and a calculation can end in one that is up to 0.1 eV per atom above the lowest. r²SCAN binds trivalent Yb too weakly, by about 0.6 eV for each Yb atom beyond its usual error, and divalent YbCl₂ by 0.4, in our tests against measurement. It also puts Yb's filled 4f levels too high, which narrows the gap of a compound of divalent Yb or closes it.", "r²SCAN can give a metal moments that are too large, or that the real one lacks, and can choose the wrong order."], "caution": "The crystal's structure or ground state is in some doubt; see the notes after the results.", "values": {"plasma_frequency_eV": 1.56, "rms_fermi_velocity_1e5_m_per_s": 1.35, "resistivity_times_mean_free_path_1e-16_ohm_m2": 38.0, "lowest_plasma_frequency_eV": 1.23, "highest_plasma_frequency_eV": 1.92, "resistivity_times_mean_free_path_along_best_axis_1e-16_ohm_m2": 27.1, "resistivity_times_mean_free_path_along_worst_axis_1e-16_ohm_m2": 53.1}, "structure": {"cell": {"a": 4.129, "b": 13.077, "c": 7.546}, "sites": [["Ce", "4d", 0, 0.2084, 0], ["Yb", "2a", 0, 0, 0.3792], ["Pd", "2a", 0, 0, 0.7913], ["Pt", "4e", 0.5, 0.1675, 0.2888], ["Sn", "2b", 0.5, 0, 0.0476], ["Sn", "4e", 0.5, 0.1231, 0.662]], "relaxed_in": "r²SCAN", "starting_structure": "a calculated one from the Open Quantum Materials Database"}, "ground_state": {"method": "r²SCAN", "program": "dft", "energy_above_hull_meV_per_atom": 0, "magnetic_order": "antiferromagnetic", "kind_of_order_is_decided_in_this_method": false}, "notes_on_the_results": {"notes": ["The plasma frequency is 1.92 eV along a, 1.45 along c and 1.23 along b, with a root mean square of 1.56. On their own k-mesh, these sums have 1.16 states per eV and atom at the Fermi level.", "The resistivity times λ is 27.1 × 10⁻¹⁶ Ω m² along a, 43.0 along c and 53.1 along b, with a harmonic mean of 38.0.", "The remaining notes are on the crystal's structure and ground state.", "The magnetic order is undecided, since the lowest states are too close to rank with confidence.", "Spin–orbit coupling takes the ground state's density of states at the Fermi level from 1.06 to 1.55 per eV per atom. So large a change may come from a sharp peak, and is then unreliable."]}, "run_times": {"this_property": ["r²SCAN single point with band energies, 20 runs (18 atoms, 240 k-points, spin-polarised): from 1.9 min (bands at 56 k-points) to 3.8 min (bands at 357 k-points) on 16 vCPUs (AMD EPYC), summing to 62 min.", "BoltzTraP2, band interpolation and Boltzmann transport, 5 runs (18 atoms, 28 bands): from 6 s (56 irreducible k-points) to 49 s (2,857 irreducible k-points) on 4 vCPUs (AMD EPYC), summing to 81 s.", "Together these used 17 vCPU-hours."]}}